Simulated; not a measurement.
{"formula": "C13H8Br2ClNO", "space_group": "P-1", "property": "band gap", "method": {"name": "HSE06, without phonons or spin–orbit coupling, but for the values that name the coupling", "program": "dft", "known_error": ""}, "notes": ["HSE06's band edges were sought on its k-mesh, at points where the ground state's bands lie at or near their edges, and where its own levels pointed to a narrower gap. So a place that symmetry doesn't fix is usually taken from those bands, and is only rough.", "Coordinates of k are in the reciprocal axes of the conventional cell."], "values": {"band_gap_eV": 2.91, "gap_type": "indirect", "valence_top_at": "near k = (0.21, −0.35, 0.42)", "conduction_bottom_at": "Γ", "least_direct_gap_eV": 2.97, "least_direct_gap_at": "near k = (0.08, 0.05, 0.23)", "band_gap_with_spin_orbit_eV": 2.91}, "structure": {"cell": {"a": 7.776, "b": 8.374, "c": 10.878, "alpha": 86.63, "beta": 74.21, "gamma": 65.13}, "sites": [["C", "2i", 0.0132, 0.1038, 0.159], ["C", "2i", 0.0363, 0.6615, 0.6509], ["C", "2i", 0.0728, 0.1577, 0.356], ["C", "2i", 0.0959, 0.0409, 0.2594], ["C", "2i", 0.0928, 0.7157, 0.8461], ["C", "2i", 0.1182, 0.5969, 0.7517], ["C", "2i", 0.2748, 0.9467, 0.4694], ["C", "2i", 0.318, 0.0329, 0.6691], ["C", "2i", 0.3581, 0.9007, 0.5764], ["C", "2i", 0.4103, 0.9826, 0.7681], ["C", "2i", 0.4374, 0.3196, 0.3104], ["C", "2i", 0.4708, 0.1917, 0.2195], ["C", "2i", 0.4824, 0.725, 0.5873], ["H", "2i", 0.0324, 0.0113, 0.0856], ["H", "2i", 0.0542, 0.5709, 0.5763], ["H", "2i", 0.1773, 0.8999, 0.2613], ["H", "2i", 0.1527, 0.2023, 0.5818], ["H", "2i", 0.198, 0.4564, 0.7568], ["H", "2i", 0.3218, 0.8401, 0.3974], ["H", "2i", 0.4025, 0.2279, 0.1416], ["H", "2i", 0.514, 0.6257, 0.5148], ["O", "2i", 0.1997, 0.2001, 0.6616], ["N", "2i", 0.1529, 0.1067, 0.46], ["Br", "2i", 0.203, 0.632, 0.9857], ["Br", "2i", 0.3731, 0.1628, 0.8825], ["Cl", "2i", 0.2897, 0.5387, 0.2941]], "relaxed_in": "r²SCAN+rVV10", "starting_structure": "a measured one from the Crystallography Open Database"}, "ground_state": {"method": "r²SCAN+rVV10", "program": "dft", "energy_above_hull_meV_per_atom": 295, "band_gap_eV": 2.24, "magnetic_order": "none"}, "notes_on_the_results": {"notes": ["Spin–orbit coupling doesn't change the gap in r²SCAN on this structure, and so is taken not to change HSE06's."]}, "run_times": {"this_property": ["HSE06 single point with band energies (52 atoms, 18 k-points, bands at 10 k-points): 46 s on 32 vCPUs (Intel Xeon).", "r²SCAN single point, 2 runs (52 atoms): 12 s (18 k-points) and 33 s (75 k-points) on 16 vCPUs (Intel Xeon).", "r²SCAN single point with band energies, 3 runs (52 atoms, 18 k-points): from 18 s (bands at 15 k-points) to 42 s (bands at 93 k-points) on 16 vCPUs (Intel Xeon), summing to 85 s.", "r²SCAN+SOC single point with band energies (52 atoms, 18 k-points, with a search for the band edges over many further k-points): 36 s on 16 vCPUs (Intel Xeon).", "Together these used 69 vCPU-minutes.", "Of these, the runs added for a study of the band edges with spin–orbit coupling (methods run: r²SCAN, r²SCAN+SOC) used 44 vCPU-minutes.", "A calculation may also rest on runs that weren't added for it."]}}